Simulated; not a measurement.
{"formula": "KAuS3", "space_group": "C2/c", "property": "effective masses", "method": {"name": "r²SCAN+rVV10 without spin–orbit coupling or phonons, as the bare bands' conductivity masses, averaged over each edge's carriers at 300 K", "program": "The DFT code and BoltzTraP2 26.3.1", "known_error": "In our tests against HSE06 with spin–orbit coupling, r²SCAN's mean masses were 8% off for the electrons of 12 semiconductors and 13% off for the holes of nine, which were mostly too light."}, "notes": ["A carrier's mass is the harmonic mean over directions.", "The distance to the next band is the least at one k-point, among the states within 0.1 eV of the edge.", "Spin–orbit coupling on its heavy atoms can change the masses markedly.", "Coordinates of k are in the reciprocal axes of the conventional cell.", "The remaining notes are on the crystal's structure and ground state.", "The gap in r²SCAN+rVV10 is typically 20 to 30% too narrow, by our tests."], "structure": {"cell": {"a": 6.323, "b": 11.765, "c": 7.093, "beta": 103.5}, "sites": [["K", "4e", 0, 0.1504, 0.25], ["Au", "4e", 0, 0.4269, 0.25], ["S", "4e", 0, 0.8087, 0.25], ["S", "8f", 0.2356, 0.0849, 0.9223]], "relaxed_in": "r²SCAN+rVV10", "starting_structure": "a calculated one, made by putting other elements into a structure from the Materials Project or the Crystallography Open Database and relaxing it with the learned potential PET-OMat"}, "values": {"electron_mass_mₑ": 0.99, "electron_masses_by_direction_mₑ": {"at 11° from the normal to the bc plane": 0.45, "at 11° from c": 2.5, "along b": 2.7}, "electron_density_of_states_mass_mₑ": 2.7, "effective_density_of_conduction_states_at_300_K_per_cm3": 1.1e+20, "conduction_bottom_at": "near k = (0.48, 0.03, −0.18)", "distance_to_the_next_conduction_band_eV": 0.43, "hole_mass_mₑ": 1.7, "hole_masses_by_direction_mₑ": {"at 3° from the normal to the bc plane": 0.92, "at 3° from c": 1.9, "along b": 5.2}, "hole_density_of_states_mass_mₑ": 3.7, "effective_density_of_valence_states_at_300_K_per_cm3": 1.8e+20, "valence_top_at": "near k = (0.21, 1, 0.25)", "distance_to_the_next_valence_band_eV": 0.28}, "ground_state": {"method": "r²SCAN+rVV10", "program": "dft", "energy_above_hull_meV_per_atom": 52, "magnetic_order": "none"}, "run_times": {"this_property": ["r²SCAN+rVV10 single point with band energies, 5 runs (10 atoms, 36 k-points): from 5 s (bands at 72 k-points) to 17 s (bands at 320 k-points) on 16 vCPUs, summing to 50 s.", "r²SCAN+rVV10 single point with band energies (10 atoms, 36 k-points, bands at 2 k-points): 12 s on 4 vCPUs (Intel Xeon).", "BoltzTraP2, band interpolation and Boltzmann transport (10 atoms, 5 bands, 571 irreducible k-points): 7 s on 4 vCPUs (AMD EPYC).", "Together these used 15 vCPU-minutes."]}}